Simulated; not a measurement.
{"formula": "CsBaNiCl6", "space_group": "I-4m2", "property": "band gap", "method": {"name": "HSE06, without phonons or spin–orbit coupling", "program": "dft", "known_error": "In our tests on 44 magnetic insulators of 3d metals, HSE06 missed the measured gap, mostly an edge of absorption, by 0.7 eV on average, and was usually too wide."}, "notes": ["The least direct gap is taken within one spin.", "HSE06's band edges were sought on its k-mesh, at points where the ground state's bands lie at or near their edges, and where its own levels pointed to a narrower gap. So a place that symmetry doesn't fix is usually taken from those bands, and is only rough.", "HSE06 can hold up moments and open a false gap in a compound that is really a metal, as many with one d electron or a mixed valence are.", "Coordinates of k are in the reciprocal axes of the conventional cell.", "The remaining notes are on the crystal's structure and ground state.", "r²SCAN+U+rVV10 can choose the wrong magnetic order, or give one to a crystal that really has none."], "caution": "The crystal's structure or ground state is in some doubt; see the notes after the results.", "values": {"band_gap_eV": 0.63, "gap_type": "indirect", "valence_top_at": "Γ", "conduction_bottom_at": "near k = (0.5, 0.5, 0.5)", "least_direct_gap_eV": 0.88, "least_direct_gap_at": "near k = (0.5, 0.5, 0.5)", "sizes_of_the_largest_moments_within_atomic_spheres_μB": {"Ni": 1.08}}, "structure": {"cell": {"a": 6.768, "c": 9.914}, "sites": [["Cs", "2a", 0, 0, 0], ["Ba", "2b", 0, 0, 0.5], ["Ni", "2c", 0, 0.5, 0.25], ["Cl", "4f", 0, 0.5, 0.005], ["Cl", "8h", 0.2377, 0.7377, 0.25]], "relaxed_in": "r²SCAN+U+rVV10 (U = 2.4 eV on Ni)", "starting_structure": "a calculated one from the Alexandria database"}, "ground_state": {"method": "r²SCAN+U+rVV10", "program": "dft", "energy_above_hull_meV_per_atom": 66, "band_gap_eV": 0.0, "magnetic_order": "ferromagnetic"}, "notes_on_the_results": {"notes": ["Both edges belong to the majority spin.", "The structure was relaxed as a metal's, since r²SCAN+U+rVV10 leaves it no gap.", "The remaining notes are on the crystal's structure and ground state.", "The crystal's relaxation began in space group Cm with 9 atoms in the primitive cell, and ended within 0.03 Å of the higher symmetry of space group I-4m2.", "The crystal comes out as a metal with its U, which suits insulators: a U favours moments, and an order of charges or orbitals that would open a gap can be missed."]}, "run_times": {"this_property": ["HSE06 single point with band energies, 3 runs (9 atoms, 4×4×4 k-mesh, spin-polarised): from 30 s (bands at 7 k-points) to 2.1 min (bands at 6 k-points) on 16 vCPUs, summing to 4.0 min.", "PBEsol+U single point, 6 runs (9 atoms, 16 k-points, spin-polarised): 10 to 20 s each on 4 vCPUs (Intel Xeon), summing to 94 s.", "PBEsol+U search for the lowest filling of the orbitals (9 atoms, 16 k-points, spin-polarised, light settings): 81 s on 4 vCPUs (Intel Xeon).", "Together these used 75 vCPU-minutes."]}}